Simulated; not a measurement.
{"formula": "Cr2GeC", "space_group": "P6_3/mmc", "property": "magnetic moments under pressure", "method": {"name": "r²SCAN, from cells of slightly less and more volume with the shape and atoms relaxed, at 0 K", "program": "dft", "known_error": "In our tests of r²SCAN on three strongly magnetic metals, the net moment's fall with pressure was within 12% of the measured one in two of them, but three times too small in YFe₂, and in 29 crystals whose d ln m/d ln V was 1 or more, another meta-GGA found no magnetic order in half, and typically differed by a factor of two in the rest."}, "notes": ["The remaining notes are on the crystal's structure and ground state.", "r²SCAN can give a metal moments that are too large, or that the real one lacks, and can choose the wrong order."], "caution": "Some of these results are doubtful; see the notes after them.", "structure": {"cell": {"a": 3.024, "c": 12.039}, "sites": [["Cr", "4f", "1/3", "2/3", 0.585], ["Ge", "2c", "1/3", "2/3", 0.25], ["C", "2a", 0, 0, 0]], "relaxed_in": "r²SCAN", "starting_structure": "a calculated one from the Materials Project"}, "values": {"log_moment_slope_with_log_volume": null, "hydrostatic_bulk_modulus_GPa": null}, "measured": ["The measured bulk modulus is 169 GPa, at room temperature, by compression in a diamond anvil (Phatak et al., Journal of Alloys and Compounds, 2008).", "Another published value of the bulk modulus is 182 GPa (quoted by Mattesini and Magnuson, arXiv:1312.0890, 2013).", "A bulk modulus that is fitted to volumes under pressure depends on how fast the fit lets it rise with pressure, and can be off by several per cent. At room temperature it also tends to lie below its value at 0 K.", "Crystals usually soften as they warm, so a modulus that is measured at room temperature tends to lie below the true one at 0 K."], "ground_state": {"method": "r²SCAN", "program": "dft", "energy_above_hull_meV_per_atom": 0, "magnetic_order": "antiferromagnetic"}, "notes_on_the_results": {"notes": ["Under pressure the stress doesn't follow the strain smoothly, as happens near a transition, so the numbers that follow may be far off, and don't count as results. With 2% less and more volume (steps of 0.02 in ln V), and the shape and atoms relaxed, in the same magnetic order, the pressure changes by +0.90 and −2.21 GPa, which is a bulk modulus of 77.7 GPa. Each 1% of volume changes a by 0.30% and c by 0.39%. The integral of the spin density's size, which is 1.24 μB per atom, changes by −7.31% when squeezed and by +3.37% when stretched. Those make no single slope, as where the spin state changes. The squeezed side alone gives a d ln m/d ln V of 3.66 and the stretched side 1.68, and neither counts as a result.", "Its elastic constants didn't settle whether the structure is mechanically stable, and these results are for it with its symmetry kept."]}, "run_times": {"this_property": ["r²SCAN relaxation in a fixed cell, 7 runs (8 atoms, 1,024 k-points, spin-polarised): from 18 s (3 steps) to 62 s (9 steps) on 16 vCPUs (AMD EPYC), summing to 3.8 min."]}}